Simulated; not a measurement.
{"formula": "Ca2ZrTiSi2O10", "space_group": "P-1", "property": "point defect", "of": {"defect": "P on Si's site"}, "method": {"name": "r²SCAN supercell at one k-point, searched from several starting structures in PBEsol, corrected for its size, and set against HSE06's band edges", "program": "VASP 6.6.1, with our DFT code for the band edges and the permittivity, and pydefect 0.10.1 for the correction"}, "notes": ["Charges from +1 to −1 were calculated, in a supercell of 80 atoms whose images lie 10.2 Å apart. There, at one mean-value k-point, away from Γ, VASP relaxed eleven defect structures with PBEsol, and then, with r²SCAN, the best at each charge that the defect held. A relaxation stops, often at its first step in the second functional, once it is predicted to gain under 4 meV more in the first or 8 meV in the second, and that gain is counted. One that runs out of steps may have up to 50 meV left. The size correction (after Kumagai and Oba) uses a static permittivity of 12 to 28 by axis.", "Only the nearest neighbours are listed, so longer bonds may be left out. In such a compound of Ti, HSE06's gap may be too wide as well as too narrow, and the levels' depths err with it. The edges' error also passes into the formation energies of charged states, and of those with a shallow or localised carrier.", "The remaining notes are on the crystal's structure and ground state.", "In a wide-gap oxide of Ti, V, Nb, Ta, Mo or W, the gap in r²SCAN is typically 0 to 15% below the measured edge of absorption, by our tests."], "caution": "Some of these results are doubtful; see the notes after them.", "values": {"host_band_gap_eV": 5.01, "stable_charges": [1, 0], "further_charges_may_be_stable": true, "transition_levels": [{"charges": "+1/0", "above_valence_band_eV": 3.85, "below_conduction_band_eV": 1.17, "kind": "electron localised at the defect"}], "formation_energy_with_fermi_level_at_valence_band_top_eV": {"+1": -3.38, "0": 0.47}, "formation_energy_with_fermi_level_in_mid_gap_eV": -0.87, "growth_for_these_energies": {"favours_the_defect": "most", "chemical_potentials_from_elements_at_0_K_eV": {"P": -0.16, "Si": -1.57}, "in_equilibrium_with": ["the phases into which the crystal would decompose, in its place", "solid ZrO₂ from the Materials Project", "solid CaSiO₃ from the Materials Project", "solid CaTiSiO₅ from the Materials Project", "solid ZrSiO₄ from the Materials Project", "solid TiP from the Materials Project", "solid Ca₅SiO₄(PO₄)₂ from the Materials Project"]}, "unpaired_electrons": {"+1": 0, "0": 1}, "capture_of_a_carrier": {"charge_before": 0, "captures": "hole", "zero_phonon_line_eV": 3.85, "relaxation_energy_eV": 0.97, "mean_phonon_energy_meV": 86, "huang_rhys_factor": 11.3, "classical_barrier_to_nonradiative_capture_eV": 2.12, "emission_peak_if_radiative_eV": 2.87, "emission_width_at_300_K_eV": 0.71}}, "structure": {"cell": {"a": 5.415, "b": 5.583, "c": 7.252, "alpha": 104.26, "beta": 102.65, "gamma": 106.41}, "sites": [["Ca", "2i", 0.3373, 0.6684, 0.7041], ["Zr", "1a", 0, 0, 0], ["Ti", "1b", 0, 0, 0.5], ["Si", "2i", 0.323, 0.6858, 0.2556], ["O", "2i", 0.0876, 0.9294, 0.7379], ["O", "2i", 0.0943, 0.6815, 0.3733], ["O", "2i", 0.2724, 0.3915, 0.1113], ["O", "2i", 0.323, 0.8888, 0.1289], ["O", "2i", 0.3894, 0.2396, 0.5691]], "relaxed_in": "r²SCAN", "starting_structure": "a calculated one from the Materials Project"}, "ground_state": {"method": "r²SCAN", "program": "our DFT code", "energy_above_hull_meV_per_atom": 10, "magnetic_order": "none"}, "notes_on_the_results": {"notes": ["Aligned by the mean electrostatic potential, HSE06's valence-band top lies 0.74 eV below r²SCAN's, and its conduction-band bottom 0.62 eV above r²SCAN's, whose gap is 3.64 eV with the supercell's settings. Unless it is said below, a deep level stays put while those edges move, so its depth changes by that edge's shift.", "At the level (+1/0) the electron is localised on a single Ti (one with 6 O neighbours). Its energy is taken from the orbital that it fills, in the distorted cell with that orbital empty, since r²SCAN would spread it out, and moves with the conduction-band bottom from r²SCAN to HSE06. It isn't known whether the defect can turn negative, since no starting structure put a second electron into the first one's distortion.", "At a charge of +1, it has 4 O at 1.55 Å, where Si had 4 O at 1.64 Å. At a charge of 0 the defect has the localised electron. 90% of its orbital is on one Ti. The Ti's 6 bonds to O, of 1.85 to 2.18 Å, lengthen by between 0.04 and 0.14 Å.", "These energies put the crystal 10 meV per atom above its competing phases of other formulas, which is within the functional's error, so it is taken as level with them, which narrows the chemical potentials' range or fixes them.", "At a charge of 0 the defect can capture a hole from the valence-band top, which frees 3.85 eV. The atoms then move, by 1.9 amu^½ Å in mass-weighted distance, and give 0.97 eV to phonons, so the emission peaks at 2.87 eV. Of that relaxation, 0.38 eV is the correction for the cell's size, mostly for the ions' polarisation beyond it. The motion and its forces are only those within the cell. By the forces that set off that motion, the phonons' mean energy is 86 meV, and so the Huang–Rhys factor is 11. That makes the band 0.68 eV wide at half its height in the cold, and 0.71 eV at 300 K. The two states' parabolas cross 2.1 eV up, which is the classical barrier to capture without light. Any error in HSE06's gap passes into these energies. Stiff modes rule the phonons' mean energy, so the Huang–Rhys factor is a lower bound. The hole is taken from its band's edge, though by this method it first traps itself in this crystal, by 1.06 eV, which would lower the zero-phonon line by as much. In our tests in GaN, this method's emission peaks were 0.15 to 0.9 eV too low.", "By this method an electron also traps itself in the perfect crystal, by 0.89 eV, so no more than the rest of its depth binds it to the defect.", "With the Fermi level at the valence-band top, the formation energy is 7.32 eV at a charge of −1. By these runs that charge is never stable, and in a larger cell the defect may not keep it.", "O₂ is taken as no richer than at 1000 K and 1 bar, and all else is at 0 K. With the Fermi level less than 3.38 eV above the valence-band top its energy is below zero, so it would form until it had pushed the Fermi level back."], "on_the_method": {"known_error": "Twenty donors' levels were 0.15 eV from measured ones on average, but the seven deeper than 0.1 eV were 0.4 off and the worst 1.4; formation energies were 0.5 eV off for Schottky and Frenkel pairs, nearly all in halides, and a like calculation of neutral oxygen vacancies was 0.8 eV off."}}, "run_times": {"this_property": ["Our DFT code, r²SCAN single point (16 atoms, 60 k-points): 15 s on 4 vCPUs (Intel Xeon).", "Our DFT code, HSE06 single point with band energies (16 atoms, 36 k-points, bands at 2 k-points): 55 s on 16 vCPUs (AMD EPYC).", "Our DFT code, r²SCAN single point with band energies (16 atoms, 120 k-points, bands at 4 k-points): 9 s on 16 vCPUs (AMD EPYC).", "Our DFT code, r²SCAN DFPT Γ-point phonons, permittivity and Born charges with their ground state (16 atoms, 60 k-points, further k-points of its own for the field's response): 39 s on 16 vCPUs (AMD EPYC).", "pydefect, finite-size charge corrections, 18 runs: 2 to 3 s each on 4 vCPUs, summing to 40 s.", "Its runs, timed or not, include those on the perfect crystal, and any on an element, but not those behind its hull of competing phases."]}}